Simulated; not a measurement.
{"formula": "Cu2ZnGeS4", "space_group": "I-4", "property": "point defect", "of": {"defect": "Cu vacancy", "site": ["Cu", "2c", 0, 0.5, 0.25]}, "method": {"name": "r²SCAN supercell at one k-point, searched from several starting structures in PBEsol, corrected for its size, and set against HSE06's band edges", "program": "VASP 6.6.1, with our DFT code for the band edges and the permittivity, and pydefect 0.10.1 for the correction", "known_error": "This sort of defect wasn't checked systematically, but donors' levels deeper than 0.1 eV were 0.4 eV from measured ones on average, and anion vacancies' 0.6 eV; formation energies were 0.5 eV off for Schottky and Frenkel pairs, nearly all in halides, and a like calculation of neutral oxygen vacancies was 0.8 eV off."}, "notes": ["The remaining notes are on the crystal's structure and ground state.", "r²SCAN puts Cu's and Ag's filled d levels too high, so such a compound's gap is typically 0.6 to 1.1 eV too narrow, and can close."], "structure": {"cell": {"a": 5.308, "c": 10.526}, "sites": [["Cu", "2a", 0, 0, 0], ["Cu", "2c", 0, 0.5, 0.25], ["Zn", "2b", 0, 0, 0.5], ["Ge", "2d", 0, 0.5, 0.75], ["S", "8g", 0.2423, 0.2501, 0.8729]], "relaxed_in": "r²SCAN", "starting_structure": "a calculated one from the Materials Cloud three-dimensional crystals database, as copied in the data set Massive Atomic Diversity"}, "values": {"host_band_gap_eV": 1.9, "stable_charges": [0, -1], "transition_levels": [{"charges": "0/-1", "above_valence_band_eV": 0.07, "below_conduction_band_eV": 1.83, "kind": "shallow acceptor"}], "formation_energy_with_fermi_level_at_valence_band_top_eV": {"0": 0.85, "-1": 0.93}, "formation_energy_with_fermi_level_in_mid_gap_eV": -0.03, "growth_for_these_energies": {"favours_the_defect": "most", "chemical_potentials_from_elements_at_0_K_eV": {"Cu": -0.49}, "in_equilibrium_with": ["solid GeS₂ from the Materials Project", "solid ZnS from the Materials Project", "solid Cu₃GeS₄ from Alexandria"]}, "opposite_growth": {"chemical_potentials_from_elements_at_0_K_eV": {"Cu": -0.04}, "in_equilibrium_with": ["elemental Ge", "solid ZnS from the Materials Project", "solid Cu₃GeS₄ from Alexandria"], "adds_to_formation_energy_eV": 0.46}}, "ground_state": {"method": "r²SCAN", "program": "our DFT code", "energy_above_hull_meV_per_atom": 0, "magnetic_order": "none"}, "notes_on_the_results": {"notes": ["Charges from +1 to −1 were calculated, in a supercell of 48 atoms whose images lie 9.9 Å apart. There, at one mean-value k-point, away from Γ, VASP relaxed seven defect structures with PBEsol, and then, with r²SCAN, the best at each charge that the defect held. A relaxation stops, often at its first step in the second functional, once it is predicted to gain under 4 meV more in the first or 8 meV in the second, and that gain is counted. One that runs out of steps may have up to 50 meV left. The size correction (after Kumagai and Oba) uses a static permittivity of 10.3 to 10.7 by axis. Of two sites it is on the one that is lowest at a charge of −1, by 0.05 eV in PBEsol. Its other charges were started only there, and on another site its levels may differ.", "Aligned by the mean electrostatic potential, HSE06's valence-band top lies 0.68 eV below r²SCAN's, and its conduction-band bottom 0.18 eV above r²SCAN's, whose gap is 1.04 eV with the supercell's settings. Unless it is said below, a deep level stays put while those edges move, so its depth changes by that edge's shift.", "The level (0/−1) is shallow: no deeper state of its hole was found by a search that began in PBEsol, and a hydrogen-like model with a calculated band mass of 0.58 free-electron masses binds it by roughly 0.073 eV.", "At a charge of −1, its 4 nearest S (at first 2.30 Å away) move about 0.05 Å inwards.", "With the Fermi level less than 0.98 eV below the conduction-band bottom its energy is below zero, so it would form until it had pushed the Fermi level back."]}, "run_times": {"this_property": ["Our DFT code, r²SCAN single point (8 atoms, 75 k-points): 6 s on 4 vCPUs (AMD EPYC).", "Our DFT code, HSE06 single point with band energies (8 atoms, 5×5×5 k-mesh, bands at 1 k-point): 59 s on 16 vCPUs (AMD EPYC).", "Our DFT code, r²SCAN single point with band energies (8 atoms, 128 k-points, bands at 4 k-points): 8 s on 4 vCPUs (AMD EPYC).", "Our DFT code, r²SCAN DFPT Γ-point phonons, permittivity and Born charges with their ground state (8 atoms, 144 k-points, 9×9×9 k-mesh for the density and further k-points of its own for the field's response): 57 s on 16 vCPUs (AMD EPYC).", "pydefect, finite-size charge corrections, 6 runs: 2 to 3 s each on 4 vCPUs (AMD EPYC), summing to 17 s.", "Its runs, timed or not, include those on the perfect crystal, and any on an element, but not those behind its hull of competing phases."]}}